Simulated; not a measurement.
{"formula": "RbPuSnSe3", "space_group": "P2_1/m", "property": "relaxed structure and formation energy", "method": {"name": "r²SCAN+rVV10", "program": "dft", "known_error": "On compounds of Pa to Cm in our tests, with or without rVV10, it missed over 50 measured formation enthalpies by 0.07 to 0.08 eV per atom and 147 volumes by 2.2% on average."}, "notes": ["A learned potential took the relaxation's first steps, and DFT finished it. No distortion of lower symmetry was looked for, except any that an order of spins or orbitals brings, so the crystal may be unstable against one.", "The values with spin–orbit coupling rest on a further run, with no atom moved and the spins started along c. All the others leave it out. With Pa to Cm we haven't tested the coupling's effect on the formation energy against measurement, and it can differ much between functionals and between programs.", "The hull is built from a list of measured and predicted phases of these elements, in the same method. Most of those were relaxed by a learned potential and then loosely by DFT, which in a few left the potential's cell as it was.", "In our tests the cohesive energies of Th to Cm missed by up to 1 eV per atom.", "The density takes Pu's mass number as 244.", "A label such as Se1 counts that element's sites, in the structure's order.", "The formation energy is relative to bcc Rb, distorted δ-Pu (not its usual form, antiferromagnetic in r²SCAN+rVV10, unlike the real metal), grey Sn and trigonal Se.", "Our list of phases has no other structure of this formula, so none was compared.", "A partly filled 5f shell has several states in r²SCAN, and a calculation can end in one that is up to 0.1 eV per atom above the lowest, with another gap and another ranking of the magnetic orders.", "The moments on plutonium are the spins alone, without the orbital moment, which opposes the spin and is usually as large or larger. The real moments on plutonium, and their order, may be quite different, or they may vanish. With five 5f electrons plutonium's real moment is about 1 μB at most, and with six it is zero, so a larger spin here doesn't mean a larger real moment.", "Plutonium has no stable isotope, so this crystal is radioactive.", "Its two gaps alone don't show whether spin–orbit coupling has inverted the bands.", "With spin–orbit coupling a gap in r²SCAN+rVV10 is usually too narrow, unless the bands are inverted, so it needn't be nearer the real one than the gap without.", "r²SCAN+rVV10 can choose the wrong magnetic order, or give one to a crystal that really has none."], "caution": "Some of these results are doubtful; see the notes after them.", "values": {"formation_energy_eV_per_atom": -1.335, "energy_above_hull_meV_per_atom": 38, "cohesive_energy_eV_per_atom": 4.02, "band_gap_eV": 0.57, "gap_is_direct": true, "least_direct_gap_eV": 0.57, "density_g_per_cm3": 5.65, "volume_Å3_per_atom": 33.57, "magnetic_order": "ferromagnetic", "kind_of_order_is_decided_in_this_method": false, "net_moment_μB_per_formula_unit": 5.0, "formation_energy_with_spin_orbit_eV_per_atom": -1.318, "band_gap_with_spin_orbit_eV": 0.47, "dimensions_of_bonding": 3, "is_polar": false, "nearest_neighbours_Å": {"Sn–Se": 2.64, "Pu–Se": 2.88, "Rb–Se": 3.43}, "neighbours": {"Rb": "7 Se (5 at 3.43 to 3.60 and 2 at 4.06 Å) and 1 Sn at 3.63 Å", "Pu": "6 Se (1 at 2.88, 2 at 2.91 and 3 at 2.96 Å) [PuSe₆ octahedron, angles 87 to 96°]", "Sn": "3 Se (1 at 2.64 and 2 at 2.77 Å) and 2 Sn at 3.24 Å [SnSe₃, with angles of 99 and 100°]", "Se1": "1 Sn at 2.64 Å, 2 Pu at 2.96 Å and 2 Rb at 3.55 Å", "Se2": "3 Pu (1 at 2.88 and 2 at 2.91 Å) and 2 Rb at 3.43 Å", "Se3": "2 Sn at 2.77 Å, 1 Pu at 2.96 Å and 3 Rb (1 at 3.60 and 2 at 4.06 Å)"}, "shortest_distances_of_other_pairs_Å": {"Pu–Sn": 3.88}, "lowest_mixture_of_other_formulas": [{"formula": "RbPuSe2", "space_group": "R-3m", "share_of_atoms": 0.667, "formation_energy_eV_per_atom": -1.82, "structure_is_by_analogy": true}, {"formula": "SnSe", "space_group": "Pnma", "share_of_atoms": 0.333, "formation_energy_eV_per_atom": -0.478, "structure_is_from": "the Materials Project"}], "energy_above_that_mixture_meV_per_atom": 38}, "structure": {"cell": {"a": 8.769, "b": 4.249, "c": 11.34, "beta": 107.57}, "sites": [["Rb", "2e", 0.2243, 0.25, 0.2639], ["Pu", "2e", 0.6398, 0.25, 0.1535], ["Sn", "2e", 0.1416, 0.25, 0.5591], ["Se", "2e", 0.1135, 0.25, 0.7844], ["Se", "2e", 0.5973, 0.25, 0.8917], ["Se", "2e", 0.6489, 0.25, 0.4165]], "relaxed_in": "r²SCAN+rVV10", "before_relaxation": {"source": "a calculated one from the Alexandria database", "space_group": "P2_1/m", "cell": {"a": 8.913, "b": 4.255, "c": 11.538, "beta": 107.68}, "sites": [["Rb", "2e", 0.2216, 0.25, 0.2561], ["Pu", "2e", 0.6406, 0.25, 0.1508], ["Sn", "2e", 0.1452, 0.25, 0.5656], ["Se", "2e", 0.117, 0.25, 0.7907], ["Se", "2e", 0.5892, 0.25, 0.8935], ["Se", "2e", 0.6456, 0.25, 0.4078]]}}, "notes_on_the_results": {"notes": ["Through its 6 Se, Pu shares edges with 4 Pu and 2 Sn. Through its 3 Se, Sn shares edges with 2 Pu, and corners with 2 Sn (Sn–Se–Sn 100°). That count leaves out Rb.", "The magnetic order is undecided, since the lowest states are too close to rank with confidence.", "The band gap is direct, at Γ. Both edges of the gap belong to the majority spin. r²SCAN puts the filled 5f levels of plutonium too high and the empty ones too low, so the real gap may be much wider than r²SCAN's."]}, "run_times": {"relaxation_and_ground_state": ["The learned potential PET-OMat, first guess at the structure, which DFT may not use (12 atoms): 7 s on 4 vCPUs (AMD EPYC).", "r²SCAN+rVV10 single point (12 atoms, 24 k-points, spin-polarised): 6.8 min on 4 vCPUs (Intel Xeon).", "r²SCAN+rVV10 single point, 18 runs (spin-polarised): from 33 s (24 atoms, 24 k-points, light settings) to 13 min (24 atoms, 60 k-points) on 16 vCPUs, summing to 53 min.", "r²SCAN+rVV10 relaxation, 2 runs (spin-polarised): 7.6 min (12 atoms, 48 k-points, 10 steps) and 8.4 min (24 atoms, 24 k-points, 5 steps) on 16 vCPUs (Intel Xeon).", "r²SCAN+rVV10 single point with band energies, 3 runs (12 atoms, spin-polarised): from 2.3 min (30 k-points, bands at 15 k-points) to 3.9 min (120 k-points, bands at 118 k-points) on 16 vCPUs (Intel Xeon), summing to 8.8 min.", "r²SCAN+rVV10+SOC single point with band energies, 2 runs (12 atoms, 30 k-points): 5.3 min (bands at 15 k-points) and 36 min (with a search for the band edges over many further k-points) on 16 vCPUs (Intel Xeon).", "Together these used 32 vCPU-hours."]}}